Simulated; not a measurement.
{"formula": "Pa2TeCl8", "space_group": "C2/m", "property": "effective masses", "method": {"name": "r²SCAN+rVV10 without spin–orbit coupling or phonons, as the bare bands' conductivity masses, averaged over each edge's carriers at 300 K", "program": "The DFT code and BoltzTraP2 26.3.1"}, "notes": ["A carrier's mass is the harmonic mean over directions.", "The distance to the next band is the least at one k-point, among the states within 0.1 eV of the edge.", "A density-of-states mass gives the effective density of states at 300 K, and can lie under the conductivity mass where a band isn't parabolic.", "Values are capped at 50 mₑ. A heavier mass is only rough, and the interpolation's noise can make it far too light.", "In reality an actinide's 5f bands are much changed by spin–orbit coupling and by correlation, which are left out, so the figures for any edge that is made of them are only a rough guide.", "Coordinates of k are in the reciprocal axes of the conventional cell.", "The remaining notes are on the crystal's structure and ground state.", "Few compounds of Pa have been made, so a missing competing phase is likelier than usual.", "Where empty 5f levels set the gap, that in r²SCAN+rVV10 can be far narrower than a hybrid functional's, and we haven't tested it against measurement.", "With spin–orbit coupling a gap in r²SCAN+rVV10 is usually too narrow, so it needn't be nearer the real one than the gap without."], "caution": "Some of these results are doubtful; see the notes after them.", "values": {"electron_mass_mₑ": 22, "electron_masses_by_direction_mₑ": {"along c": 8.8, "normal to the bc plane": 43, "along b": "over 50"}, "electron_density_of_states_mass_mₑ": 21, "effective_density_of_conduction_states_at_300_K_per_cm3": 2.5e+21, "conduction_bottom_at": "zone-boundary point k = (0.5, 0.5, 0)", "distance_to_the_next_conduction_band_eV": 0.0, "hole_mass_mₑ": 30, "hole_masses_by_direction_mₑ": {"along b": 20, "at 6° from [10−1]": 27, "at 18° from [101]": "over 50"}, "hole_density_of_states_mass_mₑ": 12, "effective_density_of_valence_states_at_300_K_per_cm3": 1e+21, "valence_top_at": "zone-boundary point k = (0, 1, 0.5)", "distance_to_the_next_valence_band_eV": 0.1}, "structure": {"cell": {"a": 7.451, "b": 11.236, "c": 9.18, "beta": 98.57}, "sites": [["Pa", "4i", 0.1386, 0, 0.7189], ["Te", "2a", 0, 0, 0], ["Cl", "4i", 0.2054, 0, 0.4355], ["Cl", "4i", 0.4689, 0, 0.811], ["Cl", "8j", 0.1321, 0.2215, 0.7016]], "relaxed_in": "r²SCAN+rVV10", "starting_structure": "a calculated one from the Alexandria database"}, "ground_state": {"method": "r²SCAN+rVV10", "program": "dft", "energy_above_hull_meV_per_atom": 162, "magnetic_order": "none"}, "notes_on_the_results": {"notes": ["Electrons, whose edge lies at the zone-boundary point k = (0.5, 0.5, 0): 8.81 mₑ along c, 43.4 normal to the bc plane and 760 along b, with a harmonic mean of 21.7. Their density-of-states mass, with all bands and valleys, is 21.4 mₑ. At the edge's own wavevector, the next band lies 0.06 eV higher. Among the states within 0.1 eV of the edge, that vertical distance falls to zero.", "Holes, whose edge lies at the zone-boundary point k = (0, 1, 0.5): 20.3 mₑ along b, 27.0 at 6° from [10−1] and 72 at 18° from [101], with a harmonic mean of 30.0. Their density-of-states mass, with all bands and valleys, is 12.1 mₑ. At the edge's own wavevector, the next band lies 0.36 eV lower. Among the states within 0.1 eV of the edge, that vertical distance falls to about 0.10 eV.", "HSE06 puts the conduction bottom at zone-boundary point k = (0, 1, 0), so the electrons' masses may differ from these.", "The remaining notes are on the crystal's structure and ground state.", "The crystal's relaxation moved far from the starting structure."], "on_the_method": {"known_error": "We have no test on bands as narrow as its electrons' and holes', whose masses depend strongly on the functional, and whose real carriers often hop as small polarons."}}, "run_times": {"this_property": ["r²SCAN+rVV10 single point with band energies, 5 runs (11 atoms, 24 k-points): from 9 s (bands at 46 k-points) to 38 s (bands at 320 k-points) on 16 vCPUs (Intel Xeon), summing to 1.8 min.", "BoltzTraP2, band interpolation and Boltzmann transport (11 atoms, 10 bands, 548 irreducible k-points): 8 s on 4 vCPUs (AMD EPYC).", "Together these used 30 vCPU-minutes."]}}